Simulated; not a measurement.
{"formula": "FePt6Ga", "space_group": "P4/mmm", "property": "orbital make-up of the electronic states", "method": {"name": "r²SCAN, with Löwdin's projections of the states", "program": "our DFT code", "known_error": "In our tests on 61 crystals, our DFT code and VASP agreed within 0.05 eV on a centre and 1 point on a share nine times in ten, but another choice of orbitals often changes a share by 10 to 60% of itself, and typically moves a centre by 0.1 eV, or by 0.3 for an early metal's d and 0.7 for a metal's p."}, "notes": ["Our DFT code projects the states on free atoms' orbitals, made orthogonal by Löwdin's method, and our own script averages over energy, so counts and shares are approximate.", "A shell's centre is the mean energy of the middle 80% of its filled states, over all its element's atoms, and its marks are the means around their 10% and 90% points. Its count includes its share of the bonds, so a formally empty shell has one too.", "Energies are from the Fermi level, and states are counted down to −12 eV, or −17 for Ga 4s and Ga 4p. A shell may have gaps between its marks, so its centre is a mean and needn't be a level. Weight in a distant band can pull a mark far out, and the centre too.", "Densities of states are of both spins, and are converged to about 5%, except beside narrow peaks and in dips. Those at the Fermi level are averaged over about 0.1 eV, so beside a steep edge they take in its tail.", "The rest of the states lies in shells that aren't named, such as most elements' outer s, or in no orbital, as between the atoms. Most metals' empty p shells aren't projected on, so their neighbours' counts and shares take in part of that weight.", "These states are calculated without spin–orbit coupling, which would split Pt 5d.", "The remaining notes are on the crystal's structure and ground state.", "r²SCAN puts the magnetic metals Cr, Fe and Co too low in energy beside many of their compounds, so one that has been made can seem unstable, most of all where that element is among its competing phases.", "r²SCAN can give a metal moments that are too large, or that the real one lacks, and can choose the wrong order."], "structure": {"cell": {"a": 3.892, "c": 7.816}, "sites": [["Fe", "1a", 0, 0, 0], ["Pt", "1c", 0.5, 0.5, 0], ["Pt", "1d", 0.5, 0.5, 0.5], ["Pt", "4i", 0, 0.5, 0.2472], ["Ga", "1b", 0, 0, 0.5]], "relaxed_in": "r²SCAN", "starting_structure": "a calculated one from the Alexandria database"}, "values": {"filled_shells": {"Fe 3d": {"electrons_per_atom": 6.3, "centre_eV": -4.27, "lower_mark_eV": -6.2, "upper_mark_eV": -1.5}, "Pt 5d": {"electrons_per_atom": 9.0, "centre_eV": -3.58, "lower_mark_eV": -6.2, "upper_mark_eV": -1.1}, "Ga 4s": {"electrons_per_atom": 1.3, "centre_eV": -6.98, "lower_mark_eV": -9.9, "upper_mark_eV": -0.8}, "Ga 4p": {"electrons_per_atom": 2.2, "centre_eV": -5.01, "lower_mark_eV": -8.0, "upper_mark_eV": -1.7}}, "states_at_the_fermi_level_per_eV_per_atom": 0.69, "mean_states_per_eV_per_atom_in_ranges_from_the_fermi_level": {"−1.5 to 0 eV": 0.82, "−0.3 to 0 eV": 0.63, "0 to 0.3 eV": 0.56, "0 to 1.5 eV": 0.62}, "shares_at_the_fermi_level_percent": {"Pt 5d": 85, "Fe 3d": 4, "Ga 4p": 2, "Ga 4s": 1, "the rest": 7}, "states_at_the_fermi_level_per_eV_per_atom_of_its_element": {"Fe 3d": 0.24, "Pt 5d": 0.78, "Ga 4s": 0.043, "Ga 4p": 0.13}}, "ground_state": {"method": "r²SCAN", "program": "our DFT code", "energy_above_hull_meV_per_atom": 9, "magnetic_order": "antiferromagnetic"}, "notes_on_the_results": {"notes": ["Within 1.5 eV of the Fermi level the density of states, per eV and atom and averaged over about 0.1 eV, is highest (1.38) at +0.70 eV. It stays above half of that from +0.58 to +0.97 eV. Within 1.5 eV of the Fermi level it is lowest (0.20) at the upper end of that range."]}, "run_times": {"this_property": ["Our DFT code, r²SCAN single point with density of states (16 atoms, 225 k-points, 1,700-point k-mesh for the density of states, spin-polarised): 91 s on 16 vCPUs (AMD EPYC)."]}}